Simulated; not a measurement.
{"formula": "SrSiO3", "space_group": "C2/c", "property": "relaxed structure and ground state", "method": {"name": "vdW-DF-cx", "program": "VASP 6.6.1", "in_general": "The crystal is relaxed with density functional theory in VASP, a plane-wave PAW code, using vdW-DF-cx, a nonlocal van der Waals functional, with spin. DFT starts from a learned potential's guess (PET-MAD or PET-OMat) where that lies near the starting structure, and from the starting structure too where the guess goes far. A few collinear magnetic orders are tried wherever a moment survives, and the relaxation keeps the starting symmetry unless such an order lowers it. All this is at 0 K, for perfectly ordered crystals, without zero-point energy, spin–orbit coupling or a Hubbard U. VASP gives the energies, forces and stresses, and our own optimiser moves the atoms and the cell, with the stress corrected for the finite cutoff."}, "values": {"volume_Å3_per_atom": 14.86, "density_g_per_cm3": 3.66, "formation_energy_eV_per_atom": -3.117, "band_gap_eV": 4.74, "least_direct_gap_eV": 4.8, "magnetic_order": "none"}, "structure": {"cell": {"a": 12.319, "b": 7.136, "c": 10.907, "beta": 111.55}, "sites": [["Sr", "4c", 0.25, 0.25, 0], ["Sr", "8f", 0.0862, 0.2422, 0.4991], ["Si", "4e", 0, 0.8337, 0.25], ["Si", "8f", 0.1248, 0.4572, 0.2463], ["O", "4e", 0, 0.3658, 0.25], ["O", "8f", 0.0476, 0.0639, 0.8906], ["O", "8f", 0.1083, 0.3088, 0.7484], ["O", "8f", 0.1268, 0.4078, 0.1033], ["O", "8f", 0.2236, 0.405, 0.3858]], "relaxed_in": "vdW-DF-cx", "starting_structure": "a measured one from the Crystallography Open Database", "before_relaxation": {"space_group": "C2/c", "cell": {"a": 12.333, "b": 7.146, "c": 10.885, "beta": 111.57}, "sites": [["Sr", "4c", 0.25, 0.25, 0], ["Sr", "8f", 0.0873, 0.2396, 0.4992], ["Si", "4e", 0, 0.8319, 0.25], ["Si", "8f", 0.1241, 0.4574, 0.246], ["O", "4e", 0, 0.369, 0.25], ["O", "8f", 0.0468, 0.0658, 0.8888], ["O", "8f", 0.1072, 0.3097, 0.7495], ["O", "8f", 0.1272, 0.4067, 0.1045], ["O", "8f", 0.222, 0.4059, 0.3832]]}}, "measured": ["Measured at 293 K: a = 12.333 Å, b = 7.146 Å, c = 10.885 Å and β = 111.57° (Nishi, Acta Crystallographica C, 1997; COD 2006166). The relaxed volume is the same. In the measured cell, the relaxed fractional coordinates put every atom within 0.03 Å of its measured place."], "notes_on_the_results": {"notes": ["Relaxed SrSiO₃: space group C2/c, 30 atoms in the primitive cell, 14.86 Å³ per atom, 3.66 g/cm³", "Neighbours: Sr1 and Sr2 have 8 O at 2.45 to 2.72 Å. Si1 and Si2 have 4 O at 1.60 to 1.68 Å [SiO₄ tetrahedron, angles 105 to 126°]. O1 and O3 have 2 Si at 1.68 Å (134° apart) and 2 Sr at 2.67 to 2.69 Å. O2, O4 and O5 have 1 Si at 1.60 to 1.61 Å and 3 Sr at 2.45 to 2.72 Å. The shortest Si–Si distance is 3.10 Å and Sr–Si 3.32 Å.", "Formation energy: −3.117 eV per atom, from fcc Sr (space group Fm-3m), Si (space group Fd-3m) and O₂ molecules.", "Magnetism: no moments survive from a start with parallel spins.", "Band gap (vdW-DF-cx): 4.74 eV, indirect, from a point near k = (0.09, 0, 0.29) to Γ. At their nearest, the two edges' k-points lie 0.20 Å⁻¹ apart. The least direct gap is 4.80 eV, at Γ. Here k is in the reciprocal axes of the conventional cell."]}, "run_times": {"this_calculation": ["VASP, vdW-DF-cx single point, 2 runs (30 atoms): 3.8 min (15 k-points, spin-polarised, light settings) and 4.6 min (63 k-points) on 32 vCPUs (Intel Xeon).", "The learned potential PET-OMat, finite-difference Hessian to precondition DFT's relaxation (30 atoms): 12 s on 4 vCPUs (AMD EPYC).", "VASP, vdW-DF-cx relaxation (30 atoms, 15 k-points, 3 steps): 8.7 min on 32 vCPUs (AMD EPYC).", "VASP, vdW-DF-cx single point with band energies (30 atoms, 24 k-points, bands at 68 k-points): 7.1 min on 32 vCPUs (Intel Xeon).", "Together these used 13 vCPU-hours."]}}